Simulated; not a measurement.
{"formula": "MgAlCrO4", "space_group": "Imma", "property": "surface energy and band edges", "of": {"face": "(0 0 1)", "termination": "half a plane of Al2O4, with Mg at 1.03 Å beneath it as cut"}, "method": {"name": "r²SCAN+U (U = 1 eV on Cr) on a slab, with HSE06 for the band edges that are marked so", "program": "dft", "known_error": "Magnets with a gap are untested, and on ten faces of other crystals ionisation energies were on average 0.8 eV too low in r²SCAN and 0.4 eV off in HSE06, and up to 1.7 and 1.1 too low. No slab in those tests had a U."}, "notes": ["The slab was started in the crystal's magnetic order, and no other was tried at the face.", "The band edges are the crystal's own, and leave out the face's states in the gap.", "The moments are sizes, for each element's outermost atoms, however deep those lie. Each is within a sphere whose radius is about 0.4 of its atom's shortest bond, so a change in that bond at the face changes the value by that alone.", "The cut leaves half of one plane on each side, and a face that ends in a whole plane can have very different values.", "The cut breaks 17.9 Al–O (1.91 to 1.93 Å), 6.0 Cr–O (2.00 Å) and 6.0 Mg–O (1.97 Å) bonds per nm², for the two new faces together.", "With a U, the d or f electrons at a face may have several states, and no other was sought.", "The slab is bare and stoichiometric. A learned potential (PET-OMat) chose its cut and starting positions, from which r²SCAN+U relaxed it, with its middle held. A reconstruction may have been missed.", "The remaining notes are on the crystal's structure and ground state.", "In our tests on oxides, the gap in r²SCAN with a U missed measured ones by 0.5 eV on average, and was about as often too wide as too narrow.", "r²SCAN+U can choose the wrong magnetic order, or give one to a crystal that really has none."], "caution": "Some of these results are doubtful; see the notes after them.", "structure": {"cell": {"a": 5.765, "b": 5.825, "c": 8.265}, "sites": [["Mg", "4e", 0, 0.25, 0.6254], ["Al", "4c", 0.25, 0.25, 0.25], ["Cr", "4a", 0, 0, 0], ["O", "8h", 0, 0.0296, 0.2412], ["O", "8i", 0.2331, 0.25, 0.0198]], "relaxed_in": "r²SCAN+U (U = 1 eV on Cr)", "starting_structure": "a calculated one, made by putting other elements into a structure from the Materials Project or the Crystallography Open Database and relaxing it with the learned potential PET-OMat", "slab": {"atoms": 84, "thickness_A": 24.8, "surface_cell": {"a": 5.76, "b": 5.82, "gamma": 90.0}}}, "values": {"surface_energy_J_per_m2": 2.84, "ionisation_energy_eV": 7.42, "electron_affinity_eV": 3.76, "ionisation_energy_hse06_eV": 8.38, "electron_affinity_hse06_eV": 3.19, "gap_at_face_eV": 2.37, "filled_surface_states_above_valence_top_eV": 0.3, "empty_surface_states_below_conduction_bottom_eV": 0.98, "tensile_surface_stress_averaged_over_directions_N_per_m": 0.6, "outer_atoms_move_out_from_slab_middle_A": {"O": {"least": -0.1, "greatest": 0.19}, "Al": -0.35}, "moment_within_spheres_of_topmost_atoms_μB": {"Cr": 2.4}, "their_moment_within_spheres_in_the_crystal_μB": {"Cr": 2.44}}, "ground_state": {"method": "r²SCAN+U", "program": "dft", "energy_above_hull_meV_per_atom": 2, "magnetic_order": "antiferromagnetic"}, "notes_on_the_results": {"notes": ["Relaxing forms new Mg–O bonds of 2.01 Å in place of severed ones.", "It moves O atoms by up to 1.4 Å, so the values are of a face that has rearranged, and may no longer end as it was cut.", "Another cut of this face, which the learned potential puts about as low or lower, wasn't calculated to the end or failed a check."]}, "run_times": {"this_property": ["The learned potential PET-OMat, first guess at the structure, which DFT may not use (28 atoms): 7 s on 4 vCPUs (Intel Xeon).", "The learned potential PET-OMat, screening and relaxations of candidate slabs, 6 runs: from 13 s (at most 96 atoms) to 5.8 min (at most 200 atoms, 6 faces) on 16 vCPUs, summing to 17 min.", "r²SCAN+U relaxation in a fixed cell, 6 runs (spin-polarised, cell with vacuum): from 56 s (84 atoms, 4 k-points, 5 steps) to 34 min (224 atoms, 8 k-points, 8 steps) on 16 vCPUs, summing to 44 min.", "r²SCAN+U single point, 3 runs (spin-polarised): from 25 s (28 atoms, 54 k-points) to 2.6 min (84 atoms, 9 k-points, cell with vacuum) on 4 vCPUs (Intel Xeon), summing to 3.5 min.", "r²SCAN+U single point, 21 runs (spin-polarised): from 9 s (28 atoms, 60 k-points) to 21 min (84 atoms, 100 k-points, cell with vacuum) on 16 vCPUs, summing to 90 min.", "r²SCAN+U single point (224 atoms, 30 k-points, spin-polarised, cell with vacuum): 19 min on 32 vCPUs (Intel Xeon).", "r²SCAN+U single point with band energies, 3 runs (spin-polarised, cell with vacuum): from 3.2 min (140 atoms, 9 k-points, bands at 16 k-points) to 64 min (224 atoms, 10 k-points, bands at 13 k-points) on 16 vCPUs, summing to 73 min.", "r²SCAN+U single point with band energies (28 atoms, 24 k-points, bands at 1 k-point, spin-polarised): 20 s on 4 vCPUs (Intel Xeon).", "HSE06 single point with band energies (28 atoms, 24 k-points, bands at 2 k-points, spin-polarised): 82 s on 16 vCPUs (Intel Xeon).", "HSE06 single point, 3 runs (spin-polarised, cell with vacuum): from 2.8 min (56 atoms, 9 k-points) to 11 min (140 atoms, 3 k-points) on 16 vCPUs, summing to 21 min.", "Together these used 76 vCPU-hours.", "These runs were for 7 cuts of its faces together."]}}